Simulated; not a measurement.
{"formula": "C4H12N2NiO6S2", "space_group": "P2_1/c", "property": "relaxed structure and formation energy", "method": {"name": "r²SCAN+rVV10", "program": "dft", "known_error": "On molecular and organic crystals with hydrogen in our tests, none with a Hubbard U, it put 14 formation energies 0.1 eV per atom below their measured enthalpies, and made volumes 5% too small, on average. Its competing phases and elements may have used any of our builds. Put on one zero, their energies agreed within 0.13 meV per atom in nine of ten, but about one magnetic run in fifty ended in another state."}, "notes": ["The hull is built from a list of measured and predicted phases of these elements, in the same method. Most of those were relaxed by a learned potential and then loosely by DFT, which in a few left the potential's cell as it was.", "In our tests the cohesive energies of 22 transition metals missed by 0.4 eV per atom on average, and a compound carries its elements' errors in proportion.", "The formation energy leaves out zero-point energy, which matters with so much hydrogen, and in our tests those of compounds rich in N–H bonds lay 0.06 to 0.19 eV per atom below their measured enthalpies.", "An organic compound can lie far above the hull and still keep, since its bonds change only over high barriers.", "The groups are judged by their atoms' distances, and leave out bonds to metals.", "A label such as H1 counts that element's sites, in the structure's order.", "The formation energy is relative to N₂ molecules, H₂ molecules, ferromagnetic fcc Ni, graphite, O₂ molecules and orthorhombic S₈.", "Our list of phases has no other structure of this formula, so none was compared.", "Without a U, the gap in r²SCAN+rVV10 of a compound with moments on an open d shell can be several times too narrow.", "r²SCAN+rVV10 can choose the wrong magnetic order, or give one to a crystal that really has none."], "caution": "Some of these results are doubtful; see the notes after them.", "structure": {"cell": {"a": 5.024, "b": 8.094, "c": 11.946, "beta": 106.5}, "sites": [["N", "4e", 0.0741, 0.2492, 0.9961], ["H", "4e", 0.0056, 0.263, 0.2752], ["H", "4e", 0.1107, 0.7019, 0.0511], ["H", "4e", 0.1153, 0.1997, 0.5772], ["H", "4e", 0.2798, 0.0555, 0.4361], ["H", "4e", 0.3261, 0.1816, 0.2669], ["H", "4e", 0.4883, 0.2281, 0.4964], ["Ni", "2a", 0, 0, 0], ["C", "4e", 0.228, 0.2418, 0.8188], ["C", "4e", 0.2845, 0.1903, 0.4415], ["O", "4e", 0.24, 0.5646, 0.3893], ["O", "4e", 0.2578, 0.5096, 0.1899], ["O", "4e", 0.3401, 0.546, 0.6467], ["S", "4e", 0.354, 0.0394, 0.8122]], "relaxed_in": "r²SCAN+rVV10", "before_relaxation": {"source": "a measured one from the Crystallography Open Database", "space_group": "P2_1/c", "cell": {"a": 5.1, "b": 8.231, "c": 12.114, "beta": 107.18}, "sites": [["N", "4e", 0.0715, 0.245, 0.9945], ["H", "4e", 0.047, 0.2484, 0.2833], ["H", "4e", 0.067, 0.715, 0.044], ["H", "4e", 0.095, 0.219, 0.558], ["H", "4e", 0.2901, 0.0785, 0.4469], ["H", "4e", 0.3389, 0.1865, 0.2857], ["H", "4e", 0.4654, 0.234, 0.4946], ["Ni", "2a", 0, 0, 0], ["C", "4e", 0.2412, 0.2431, 0.8243], ["C", "4e", 0.2882, 0.1964, 0.4465], ["O", "4e", 0.2213, 0.5584, 0.385], ["O", "4e", 0.2518, 0.5004, 0.193], ["O", "4e", 0.3545, 0.5378, 0.642], ["S", "4e", 0.3467, 0.0414, 0.8143]]}}, "values": {"formation_energy_eV_per_atom": -0.631, "energy_above_hull_meV_per_atom": 166, "cohesive_energy_eV_per_atom": 4.21, "band_gap_eV": 2.73, "gap_is_direct": false, "least_direct_gap_eV": 3.21, "density_g_per_cm3": 2.19, "volume_Å3_per_atom": 8.63, "magnetic_order": "ferromagnetic", "kind_of_order_is_decided_in_this_method": false, "net_moment_μB_per_formula_unit": 2.0, "covalent_groups_of_non_metals_per_formula_unit": {"C2H6NO3S": 2}, "dimensions_of_bonding": 1, "is_polar": false, "nearest_neighbours_Å": {"N–H": 1.02, "H–C": 1.09, "O–S": 1.46, "N–Ni": 2.05}, "neighbours": {"N": "2 H at 1.02 Å (106° apart), 1 C at 1.47 Å and 1 Ni at 2.05 Å (C–N–Ni 120°)", "H1, H4, H5 and H6": "1 C at 1.09 Å", "H2 and H3": "1 N at 1.02 Å, facing 1 O at 2.16 to 2.24 Å (N–H···O 137 to 149°)", "Ni": "2 N at 2.05 Å and 4 O (2 at 2.09 and 2 at 2.10 Å) [NiN₂O₄ octahedron, angles 85 to 95°]", "C1": "2 H at 1.09 Å (108° apart), 1 C at 1.52 Å and 1 S at 1.77 Å (C–C–S 114°)", "C2": "2 H at 1.09 Å (108° apart), 1 N at 1.47 Å and 1 C at 1.52 Å (N–C–C 110°)", "O1 and O3": "1 S at 1.48 Å and 1 Ni at 2.09 to 2.10 Å (S–O–Ni 130 to 143°)", "O2": "1 S at 1.46 Å", "S": "3 O (1 at 1.46 and 2 at 1.48 Å) and 1 C at 1.77 Å"}, "lowest_mixture_of_other_formulas": [{"formula": "(NH4)4(CO3)(HCO3)2·H2O", "space_group": "Fmm2", "share_of_atoms": 0.685, "formation_energy_eV_per_atom": -0.915, "structure_is_from": "the Materials Project"}, {"formula": "H2O", "space_group": "R-3", "share_of_atoms": 0.111, "formation_energy_eV_per_atom": -1.067, "structure_is_from": "the Materials Project"}, {"formula": "NiS2", "space_group": "Pa-3", "share_of_atoms": 0.111, "formation_energy_eV_per_atom": -0.46, "structure_is_from": "the Materials Project"}, {"formula": "C", "share_of_atoms": 0.093}], "energy_above_that_mixture_meV_per_atom": 166}, "measured": ["Measured at an unlisted temperature: a = 5.100 Å, b = 8.231 Å, c = 12.114 Å and β = 107.18° (Yang et al., Acta Crystallographica E, 2010; COD 2226354). The relaxed volume is 4.1% smaller. In the measured cell, the relaxed fractional coordinates put every atom but H within 0.13 Å of its measured place, and every H within 0.28 Å. A measured place of H is often rough, above all where it was found with X-rays, which hardly see H and put it too near the atom that it is bonded to.", "Measured: volume 9.00 Å³/atom (293 K, diffraction)."], "notes_on_the_results": {"notes": ["DFT reaches this structure both by itself and after a learned potential has taken the relaxation's first steps. No distortion of lower symmetry was looked for, except any that an order of spins or orbitals brings, so the crystal may be unstable against one.", "Another state ties with parallel spins, which are shown by convention.", "The lowest orders that were compared lie within 1 meV per magnetic atom of each other, so in this method the crystal would order only below about 10 K, if at all, unless other pairs of spins couple more strongly.", "Through its 2 N and 4 O, Ni shares corners with 4 S. Through its 3 O, S shares corners with 2 Ni. That count leaves out C.", "The strongest bonds, judged by their lengths, form chains, and the shortest contact between those is H–O at 2.16 Å. Between atoms other than H it is N–O at 3.07 Å.", "The relaxed crystal is itself among the listed phases, and the Materials Project or the COD lists a sample in its space group.", "The magnetic order is undecided, since the lowest states are too close to rank with confidence.", "The band gap runs from the top of the valence bands at the zone-boundary point k = (0.5, 0, 0) in the majority spin to the bottom of the conduction bands at the zone-boundary point k = (0.5, 0, 0) in the other. The least direct gap within one spin lies at the zone-boundary point k = (0.5, 0, 0). Here k is in the reciprocal axes of the conventional cell."]}, "run_times": {"relaxation_and_ground_state": ["The learned potential PET-OMat, first guess at the structure, which DFT may not use (54 atoms): 21 s on 4 vCPUs (Intel Xeon).", "r²SCAN+rVV10 single point, 10 runs: from 7 s (54 atoms, 16 k-points, light settings) to 23 s (54 atoms, 24 k-points, spin-polarised) on 16 vCPUs (AMD EPYC), summing to 2.2 min.", "r²SCAN+rVV10 relaxation, 4 runs (54 atoms, spin-polarised): from 30 s (16 k-points, 9 steps) to 54 s (96 k-points, 2 steps) on 16 vCPUs (AMD EPYC), summing to 2.7 min.", "r²SCAN+rVV10 single point with band energies, 3 runs (54 atoms, 96 k-points, spin-polarised): from 38 s (bands at 15 k-points) to 68 s (bands at 31 k-points) on 16 vCPUs (AMD EPYC), summing to 2.7 min.", "Together these used 2.1 vCPU-hours."]}}